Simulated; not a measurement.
{"step": "Rh(CH2CHCHCH2)(Cp)* → Rh(CH2CHCHCH2)* + (Cp)*", "covered_by": "CO*, 13 in the cell, or 7.3 a nm²", "abbreviations": {"Cp": "cyclopentadienyl, C5H5"}, "face": "Rh(211)", "about": "Part of a network of reactions for the thermal atomic layer deposition of Rh on itself. The slab was cut from the crystal at rev-vdW-DF2's lattice (a = 3.811 Å), and is 8.4 Å thick, with its lowest 50% of atoms held. It has (111) terraces three atoms wide, between (100) steps. In rev-vdW-DF2's tests of this slab with Cl, CO and an adatom, a finer k-mesh than the energies' moved an energy of adsorption by up to 0.02 eV (1.3%), a wider cell (where the site was the same) by 0.006 eV (0.4%), and more held layers by 0.03 eV (1.7%), where the percentages are of those energies' mean size. The clean slab has no moment in rev-vdW-DF2, but r²SCAN+rVV10 has a magnetic state that is 2 meV an atom lower, which isn't used.", "method": "Plane-wave PAW DFT in our DFT code. rev-vdW-DF2 made the structures and vibrations, from starts that learned potentials proposed, and r²SCAN+rVV10, optB88-vdW and RPBE are single points on those structures. optB88-vdW is close kin to rev-vdW-DF2, so their agreement shows little. RPBE has no dispersion, so it binds large fragments too weakly, to the slab and to each other. A star marks what is adsorbed. Energies are electronic, with no zero-point energy unless they say so. PET-MAD ran with D3 dispersion. The slab is Rh120, with its lowest 60 atoms held, in a cell of 1.78 nm² by 27.5 Å, with a dipole correction. Its k-mesh is 2×2 shifted for structures and 2×2 shifted for energies, which are extrapolated from a Gaussian smearing of 0.2 eV. Each energy had a search for lower electronic states. rev-vdW-DF2's also tested for a magnet, and the other methods have spin only where it found one. In a bond or a structure the slab's atoms are marked (s) and the layer's (l), and z is from the slab's highest atom under the layer alone. Atoms count as bonded within 1.22 times the sum of their covalent radii plus 0.1 Å, and hollows of different stacking aren't told apart. Wavenumbers are with the slab held still, so by the reduced mass the stretch of a bond to one of its atoms is too low, by up to about half where that atom is much the lighter. The layer is held still too, so the stretch of a heavy atom's bond to one of its light atoms can be several times too low. The layer's copies are spectators, and whatever the equation names is added to them. Every structure has that same count, which stay whole on the slab but are arranged anew, and its energy is taken against the layer alone, as its own search arranged it, which needn't be the lowest way. What is added can squeeze the spectators into the rest of a small cell, which can cost more than on a wide face at this coverage. Only a metal atom that is added, bare or in a complex, may bond to spectators, and not if one of its ligands is their like. Any other bond to one counts as another species, and so as another step. Whether such a layer would form, or last at a process's temperature, isn't tested here. Each reactant and product is at its lowest found, in a cell of its own with the whole layer. But Rh(CH2CHCHCH2)(Cp)* was sought by landing the free molecule, so a lower form may lie behind a barrier. A path may pass through such a form, and the values still count from the given one.", "the_layer_alone_in_rev-vdW-DF2": {"copies_by_their_bonds": {"C to 2 Rh": 9, "C to 3 Rh": 4}}, "search": "The learned potential PET-MAD began 32 scans, tried tops in 96 further arrangements of the spectators, and refined the lowest. DFT tried 3 of its lowest paths, and a lower one may exist. Moves between sites, of the spectators too, are taken to be faster than the step.", "known_errors": ["Against 15 barriers of small molecules on Ru, Rh, Ir and NiAl, derived from measurements (three are those of functionals that match molecular beams, one of them RPBE), the mean absolute error was 0.41 eV (46% of the mean size) in rev-vdW-DF2, 0.50 (55%) in r²SCAN+rVV10, 0.35 (39%) in optB88-vdW and 0.16 (18%) in RPBE. On average rev-vdW-DF2 put the 7 from the gas 0.56 eV (77%) too low, the 5 splittings on the surface 0.29 eV (31%) too low and the 3 recombinations 0.28 eV (22%) too high. In rev-vdW-DF2, 29 differences between them of over 0.2 eV (0.87 on average) were 58% off, and 86% had the right sign. So rev-vdW-DF2 missed our pass mark (0.2 eV and 25%, with differences under 50% off and 85% right in sign). RPBE met it. Trends between faces are barely tested. No measured case had a halogen, a precursor or a large ligand, or was on Mo or a silicide.", "In all 26 whole reactions that were checked against tabulated enthalpies (of metal halides, carbonyls and RuO₄), all four methods put the way from the gaseous precursor to the film too far uphill, by a mean 1.6 to 1.9 eV a molecule (47% to 57% of the mean size). Their spread doesn't show this error, and how it's shared among the steps is unknown.", "That check is of clean faces. Among spectators only two values were checked, water's binding among O on Ru and CO's barrier to burning among O on Rh (with 0.44 of a layer, against the measured 0.5), and the mean absolute error was 0.18 eV (20% of the mean size) in rev-vdW-DF2, 0.33 (37%) in r²SCAN+rVV10, 0.18 (21%) in optB88-vdW and 0.27 (30%) in RPBE. These are too few for a pass.", "A lower arrangement may exist. A fragment that is no step's reactant has seldom had such a start.", "Of 161 random states and tops on covered faces, a search twice as long from another seed found one lower by over 0.1 eV for 29 (18%), by 1.12 eV at most, and only a higher one for 25. It found one for 1 of the 2 that had none.", "In 14 random cases with no spin in the narrower cells, VASP's r²SCAN+rVV10 gave the saddles' heights over their two ends within 0.008 eV of this program's on average (1.0% of their mean size), and 0.04 eV at worst."], "outcome": "The top is a saddle that was converged on DFT's forces, with a negative curvature along its mode. DFT relaxations from its two sides gave the structures before and after it. Those could stop at 0.05 eV/Å, so either may be a shelf and no true minimum. It's the highest point of a path of several stages, not all of which DFT followed.", "top_above_the_reactants_eV": {"covered": {"rev-vdW-DF2": 1.77, "r²SCAN+rVV10": 1.87, "optB88-vdW": 1.73, "RPBE": 1.99, "range": "0.26 eV, 14% of their mean size (0.14 eV without RPBE)"}}, "top_above_the_free_molecule_eV": {"covered": {"rev-vdW-DF2": -1.34, "r²SCAN+rVV10": -1.75, "optB88-vdW": -1.46, "RPBE": 2.02, "range": "3.77 eV, 230% of their mean size (0.41 eV without RPBE)", "signs": "differ, but only by RPBE's"}}, "entrance": "PET-MAD pressed the molecule through the layer onto the slab and lifted it off in several ways, and DFT relaxed only the highest point of the lowest one or two, with the height of its centre held and springs that keep its bonds from stretching far, which can raise it. A point whose layer then moved by over 0.8 Å is passed over, so the easiest way in may be lower. It lay 4.6 Å from the slab, and at -0.72 eV against the free molecule in rev-vdW-DF2. So no clear barrier over the gas was seen, but the potential may hide one further in. The layer moved by up to 0.5 Å in that relaxation, so a point further in may lie higher.", "rates": {"about": "By transition-state theory, at kT/h over the highest in free energy of the top and the two sides, with no tunnelling, diffusion or count of equivalent paths. Where two fragments meet, a constant is per site, and is to be multiplied by both coverages. The adsorbate's atoms vibrate harmonically on a rigid slab, with imaginary modes and those under 50 cm⁻¹ raised to that, which understates the entropy of what is loosely bound. They leave out the layer's own vibrations and the entropy of its arrangements. The products apart have no energy here, so no rise to them is counted.", "°C": [200, 300, 400], "forward": {"rev-vdW-DF2_zero_point_change_to_the_top_eV": -0.1, "rev-vdW-DF2_prefactor_over_the_top_at_300_°C_per_s": "6.9e+12", "log10_rate_constant_per_s": {"rev-vdW-DF2": [-5.0, -1.9, 0.4], "r²SCAN+rVV10": [-6.1, -2.8, -0.4], "optB88-vdW": [-4.5, -1.5, 0.7], "RPBE": [-7.4, -3.8, -1.3], "range": [2.9, 2.3, 2.0], "range_without_RPBE": [1.6, 1.3, 1.1]}}, "from_the_gas": {"about": "Of an ideal gas that is trapped at every collision, and then either leaves or takes this step, on 15 sites a nm². It assumes a free way to where the path begins, which may be a ready hole in the layer, so the real chance may be orders of magnitude lower.", "collisions_per_site_and_s_at_10_Pa": [5400.0, 4900.0, 4500.0], "log10_chance_per_collision_if_the_way_in_is_free": {"rev-vdW-DF2": [0.0, 0.0, 0.0], "r²SCAN+rVV10": [0.0, 0.0, 0.0], "optB88-vdW": [0.0, 0.0, 0.0], "RPBE": [-26.3, -22.4, -19.7], "range": [26.3, 22.4, 19.7], "range_without_RPBE": [0.0, 0.0, 0.0]}}}, "in_rev-vdW-DF2": {"apart": {"Rh(CH2CHCHCH2)(Cp)*": "Rh to 3 Rh; C to 1 Rh (×3)"}, "along_the_path": {"before": {"eV_against_the_top_on_the_structures_mesh": -0.38, "parting_Rh1–C16_Å": 2.19, "bonded": "Rh to 3 Rh; C to 1 Rh (×4)"}, "top": {"eV_against_the_top_on_the_structures_mesh": 0.0, "parting_Rh1–C16_Å": 3.03, "bonded": "Rh to 3 Rh; C to 1 Rh (×5)"}, "after": {"eV_against_the_top_on_the_structures_mesh": -0.1, "parting_Rh1–C16_Å": 3.39, "bonded": "Rh to 3 Rh; C to 1 Rh (×5)"}}, "at_the_top": {"bonds_to_the_slab_Å": {"Rh1–Rh(s)": [2.44, 2.66, 2.78], "C2–Rh(s)": [2.15], "C5–Rh(s)": [2.23], "C7–Rh(s)": [2.14], "C14–Rh(s)": [2.29], "C16–Rh(s)": [2.28]}, "own_bonds_Å": {"C2–C5": 1.42, "C5–C7": 1.46, "Rh1–C9": 2.07, "C7–C9": 1.46, "C12–C14": 1.43, "C14–C16": 1.48, "C16–C18": 1.44, "C12–C20": 1.4, "C18–C20": 1.4}, "bader_charge_e": 0.28, "bader_charges_e": {"Rh1": 0.18, "C2": -0.11, "C5": -0.07, "C7": -0.08, "C9": -0.12, "C12": -0.01, "C14": -0.15, "C16": -0.16, "C18": -0.01, "C20": -0.0}, "work_function_eV": {"the_layer_alone": 6.81, "with_it": 5.85}, "wavenumbers_cm-1": "69i 58 63 78 90 100 117 128 142 178 235 261 266 333 386 428 499 547 556 585 668 688 712 717 779 800 804 851 854 865 912 923 932 944 971 990 1017 1042 1054 1063 1098 1147 1216 1219 1273 1314 1341 1378 1394 1400 1435 1460 2877 2918 2932 2979 3016 3019 3044 3103 3132 3142 3151", "to_the_nearest_spectators_Å": ["H17–O(l) 2.53", "H8–O(l) 2.57", "H15–O(l) 2.62"], "structure_Å": "Rh1 0.00 0.00 1.39; C2 2.66 -3.45 2.02; H3 3.19 -4.35 2.34; H4 1.62 -3.38 2.36; C5 3.42 -2.29 1.74; H6 4.51 -2.40 1.66; C7 2.96 -0.91 1.79; H8 3.76 -0.15 1.77; C9 1.72 -0.50 2.44; H10 1.80 0.46 2.98; H11 1.20 -1.30 3.01; C12 -3.60 0.81 2.69; H13 -3.83 1.83 2.98; C14 -3.10 0.43 1.40; H15 -2.47 1.11 0.81; C16 -2.85 -1.03 1.47; H17 -2.02 -1.51 0.92; C18 -3.21 -1.43 2.80; H19 -3.10 -2.44 3.18; C20 -3.71 -0.33 3.50; H21 -4.12 -0.36 4.51; Rh(s) -0.39 0.22 -1.01; Rh(s) 1.38 1.94 -0.04; Rh(s) 2.07 -0.66 -0.14; Rh(s) 2.67 -3.27 -0.12; Rh(s) -4.95 0.68 0.09; Rh(s) -4.41 -1.95 0.08; O(l) -0.99 -3.76 1.45; O(l) 4.25 2.34 1.39; O(l) -2.53 3.66 1.43"}}, "notes": ["On the clean face's lowest proposed path DFT found no saddle, as it only rises towards the products, so there is no top to compare.", "Rh(CH2CHCHCH2)(Cp)* is bound differently on the clean face (Rh to 5 Rh; C to 2 Rh; C to 1 Rh (×4)), so the two faces' values are of unlike states."], "run_times": ["a search for a fragment's layers with the learned potential PET-MAD (192 atoms): 8,826 s on 16 vCPUs (AMD EPYC).", "anneals by molecular dynamics, and relaxations with a learned potential, and not DFT (146 atoms): 90 s on one shared H100.", "relaxations with a learned potential, and not DFT (146 atoms): 2 s on one shared H100.", "rev-vdW-DF2 relaxation of a slab in our DFT code, 4 runs (146 atoms): 480 to 1,630 s each on 16 vCPUs (AMD EPYC, Intel Xeon).", "rev-vdW-DF2 single point on a slab in our DFT code, with a search for lower electronic states, 4 runs (146 to 167 atoms): 110 to 635 s each on 16 vCPUs (AMD EPYC).", "a search for a fragment's poses with the learned potential PET-MAD (141 atoms): 1,648 s on 16 vCPUs (AMD EPYC).", "a search for a step's saddles with the learned potential PET-MAD, 2 runs (141 to 167 atoms): 2,817 to 4,521 s each on 16 vCPUs (AMD EPYC).", "a search for a fragment's poses among spectators with the learned potential PET-MAD (167 atoms): 2,190 s on 16 vCPUs (AMD EPYC).", "rev-vdW-DF2 search for a saddle and its ends in our DFT code, with the learned potential PET-MAD choosing the steps (167 atoms): 4,398 s on 16 vCPUs (Intel Xeon).", "r²SCAN+rVV10 single point on a slab in our DFT code, with a search for lower electronic states, 2 runs (146 to 167 atoms): 307 to 588 s each on 16 vCPUs (AMD EPYC, Intel Xeon).", "optB88-vdW single point on a slab in our DFT code, with a search for lower electronic states, 2 runs (146 to 167 atoms): 106 to 131 s each on 16 vCPUs (AMD EPYC).", "RPBE single point on a slab in our DFT code, with a search for lower electronic states, 2 runs (146 to 167 atoms): 137 to 243 s each on 16 vCPUs (Intel Xeon).", "rev-vdW-DF2 force constants of an adsorbate by finite differences in our DFT code, 4 runs (167 atoms): 1,630 to 2,269 s each on 16 vCPUs (AMD EPYC)."]}